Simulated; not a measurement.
{"formula": "Ca2AgScTe4", "space_group": "P2/m", "property": "relaxed structure and formation energy", "method": {"name": "r²SCAN+rVV10", "program": "dft"}, "notes": ["A learned potential took the relaxation's first steps, and DFT finished it. No distortion of lower symmetry was looked for, except any that an order of spins or orbitals brings, so the crystal may be unstable against one.", "The values with spin–orbit coupling rest on a further run, with no atom moved. All the others leave it out.", "The hull is built from a list of measured and predicted phases of these elements, in the same method. Most of those were relaxed by a learned potential and then loosely by DFT, which in a few left the potential's cell as it was.", "In our tests the cohesive energies of 22 transition metals missed by 0.4 eV per atom on average, and a compound carries its elements' errors in proportion.", "A label such as Ca1 counts that element's sites, in the structure's order.", "The formation energy is relative to fcc Ag, fcc Ca, hcp Sc (ferromagnetic in r²SCAN+rVV10, unlike the real metal; the moments lower that metal by about 40 meV per Sc atom) and trigonal Te.", "Our list of phases has no other structure of this formula, so none was compared.", "r²SCAN+rVV10 puts Cu's and Ag's filled d levels too high, so such a compound's gap is typically 0.6 to 1.1 eV too narrow, and can close."], "caution": "Some of these results are doubtful; see the notes after them.", "structure": {"cell": {"a": 7.472, "b": 4.34, "c": 7.593, "beta": 109.66}, "sites": [["Ag", "1a", 0, 0, 0], ["Ca", "1e", 0.5, 0.5, 0], ["Ca", "1g", 0.5, 0, 0.5], ["Sc", "1f", 0, 0.5, 0.5], ["Te", "2m", 0.2332, 0, 0.7359], ["Te", "2n", 0.2293, 0.5, 0.2503]], "relaxed_in": "r²SCAN+rVV10", "before_relaxation": {"source": "a calculated one from the Alexandria database", "space_group": "P2/m", "cell": {"a": 7.516, "b": 4.372, "c": 7.675, "beta": 109.86}, "sites": [["Ag", "1a", 0, 0, 0], ["Ca", "1e", 0.5, 0.5, 0], ["Ca", "1g", 0.5, 0, 0.5], ["Sc", "1f", 0, 0.5, 0.5], ["Te", "2m", 0.2332, 0, 0.7345], ["Te", "2n", 0.2272, 0.5, 0.2501]]}}, "values": {"formation_energy_eV_per_atom": -1.344, "energy_above_hull_meV_per_atom": 85, "cohesive_energy_eV_per_atom": 4.07, "band_gap_eV": 0.38, "gap_is_direct": false, "least_direct_gap_eV": 0.78, "density_g_per_cm3": 5.32, "volume_Å3_per_atom": 28.99, "magnetic_order": "none", "formation_energy_with_spin_orbit_eV_per_atom": -1.335, "band_gap_with_spin_orbit_eV": 0.31, "least_direct_gap_with_spin_orbit_eV": 0.59, "dimensions_of_bonding": 3, "is_polar": false, "nearest_neighbours_Å": {"Sc–Te": 2.95, "Ag–Te": 3.01, "Ca–Te": 3.1}, "neighbours": {"Ag": "6 Te (4 at 3.01 and 2 at 3.07 Å) [AgTe₆ octahedron, angles 85 to 95°]", "Ca1": "6 Te (4 at 3.16 and 2 at 3.21 Å) [CaTe₆ octahedron, angles 87 to 93°]", "Ca2": "6 Te (2 at 3.10 and 4 at 3.13 Å) [CaTe₆ octahedron, angles 87 to 93°]", "Sc": "6 Te (2 at 2.95 and 4 at 2.98 Å) [ScTe₆ octahedron, angles 86 to 94°]", "Te1": "2 Sc at 2.98 Å, 1 Ag at 3.07 Å and 3 Ca (1 at 3.10 and 2 at 3.16 Å)", "Te2": "1 Sc at 2.95 Å, 2 Ag at 3.01 Å and 3 Ca (2 at 3.13 and 1 at 3.21 Å)"}, "lowest_mixture_of_other_formulas": [{"formula": "CaTe", "space_group": "Fm-3m", "share_of_atoms": 0.5, "formation_energy_eV_per_atom": -1.927, "structure_is_from": "the Materials Project"}, {"formula": "Sc2Te3", "space_group": "Fddd", "share_of_atoms": 0.312, "formation_energy_eV_per_atom": -1.442, "structure_is_from": "the Materials Project"}, {"formula": "Ag2Te", "space_group": "P2_1/c", "share_of_atoms": 0.188, "formation_energy_eV_per_atom": -0.081, "structure_is_from": "the Materials Project"}], "energy_above_that_mixture_meV_per_atom": 85}, "notes_on_the_results": {"notes": ["With a gap as narrow as this crystal's, r²SCAN+rVV10 can put the wrong valley lowest, as it does in Ge.", "Through its 6 Te, Ag shares edges with 2 Ag, 6 Ca and 4 Sc, and corners with 6 Ca. Through its 6 Te, Ca1 shares edges with 4 Ag, 6 Ca and 2 Sc, and corners with 6 Sc. Through its 6 Te, Ca2 shares edges with 2 Ag, 6 Ca and 4 Sc, and corners with 6 Ag. Through its 6 Te, Sc shares edges with 4 Ag, 6 Ca and 2 Sc, and corners with 6 Ca.", "No moments survive from a start with parallel spins.", "The band gap is indirect, from the zone-boundary point k = (0, 0, 0.5) to Γ. The least direct gap lies at a point near k = (0.07, 0, −0.25). Here k is in the reciprocal axes of the conventional cell."], "on_the_method": {"known_error": "On compounds with a large volume per atom in our tests, it missed measured formation enthalpies by 0.06 eV per atom and volumes by 1.7% on average. Its competing phases and elements may have used any of our builds. Put on one zero, their energies agreed within 0.13 meV per atom in nine of ten, but about one magnetic run in fifty ended in another state."}}, "run_times": {"relaxation_and_ground_state": ["The learned potential PET-MAD, first guess at the structure, which DFT may not use (8 atoms): 13 s on 4 vCPUs (AMD EPYC).", "r²SCAN+rVV10 single point, 5 runs (8 atoms): from 13 s (54 k-points) to 27 s (168 k-points) on 4 vCPUs (Intel Xeon), summing to 1.8 min.", "r²SCAN+rVV10 single point (8 atoms, 256 k-points): 10 s on 16 vCPUs (Intel Xeon).", "r²SCAN+rVV10 relaxation (8 atoms, 80 k-points, 5 steps): 19 s on 16 vCPUs (Intel Xeon).", "r²SCAN+rVV10 single point with band energies (8 atoms, 96 k-points, bands at 145 k-points): 28 s on 16 vCPUs (Intel Xeon).", "r²SCAN+rVV10 single point with band energies, 2 runs (8 atoms, 96 k-points): 24 s (bands at 20 k-points) and 34 s (bands at 30 k-points) on 4 vCPUs (Intel Xeon).", "r²SCAN+rVV10+SOC single point with band energies (8 atoms, 54 k-points, bands at 14 k-points): 17 s on 16 vCPUs (Intel Xeon).", "Together these used 32 vCPU-minutes."]}}